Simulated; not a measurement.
{"material": "VB on AlGaN₂(0001)", "family": "contacts to nitride semiconductors", "design": {"semiconductor": "AlGaN2", "face": "(0001)", "contact": "VB"}, "name": "VB on AlGaN₂(0001)", "semiconductor": "AlGaN2", "semiconductor_face": "(0001)", "contact": "VB", "contact_structure": "relaxed from COD 2107291", "contact_space_group": "Cmcm", "spin": "none, so any magnetic order is left out", "terminating_element": null, "segregated_element": null, "method": "Periodic cells of alternating semiconductor and contact, each with two interfaces and its own orientation of the contact, which takes the strain. The learned potential PET-MAD chose each cell's endings and arrangement. Our DFT code then relaxed all but the semiconductor's middle in r²SCAN (PAW, 480 eV). A barrier joins r²SCAN's Fermi level to the bulk's HSE06 band edges through the electrostatic potential in that middle, with spin–orbit coupling in the valence edge. It is the named face's, and the interface energy is the mean of that face's and the opposite one's. The interface energy is against the bulk semiconductor and the strained contact, whose strain energy is the learned potential's, at the chemical potentials given, which are in the middle of any range that is left free, and against the pure element for any added atoms. That with no reservoir has each cell at the potentials that favour it least, of those that the two crystals allow with the difference between the two mixed elements held as given. A relaxation has settled once its forces are under 0.12 eV/Å and the next step promises under 0.03 eV, or once they are under 0.35 eV/Å and two steps have gained under 0.03 eV.", "check_against_measurements": {"summary": "This method failed its comparison with measurements on such contacts. Against published electron barriers of 13 contacts on GaN and AlN, it was 1.16 eV off (root mean square), though studies of n-type and p-type layers differ by more than that among themselves. Within one study, the difference between two contacts was 1.00 eV off, which is worse than the 0.42 eV of predicting none. AlGaN₂, BN, most compounds and interface energies are unchecked. That comparison came before the search was made to favour stoichiometric faces, and a rerun of most of its cases was still worse than predicting none. The calculated gaps of GaN and AlN are 3.15 and 5.61 eV, against a measured 3.43 (Liu et al., MRS Proceedings) and 6.02 (Physical Review B 82, 075208, 2010). So these values are this method's, and aren't known to be a real contact's.", "properties": {}}, "notes": ["across this face the ordered alloy is a stack of pure planes, and each face is tried with only three of its four endings, so which parent compound's layer the contact meets, and a surplus of up to a plane, needn't be a preference", "on this polar face the barrier is rough, as the potential's slope in the semiconductor's middle is followed in a straight line to the face", "every interface is clean and at 0 K; the search lets the outer 3 to 4 Å of each crystal mix, which for a reactive metal can take up most or all of the contact, as that may be only 11 Å thick", "the search is short and can miss the lowest arrangement, and the barriers have no image lowering or band bending", "the k-mesh is shifted to leave out the zone's centre, so states at a band's very edge aren't sampled; a negative barrier means that the Fermi level lies in the band, and its size is rough", "VASP supplied the band edges' small steps from the k-mesh to the true extrema, and the spin–orbit shift", "the two mixed elements' chemical potentials differ as the energies of formation of AlN and GaN do, or as nearly as the contact allows", "in choosing the cells, any more or less N than a stoichiometric face has was priced at whichever end of the semiconductor's range of chemical potentials favours it least", "AlGaN₂ is an ordered crystal, which stands for the alloy with equal parts", "the search could add or remove outer atoms, so the element that meets the contact needn't be the one that usually ends this face"], "caution": "Some of these results are doubtful; see the notes after them.", "electron_barrier_eV": 1.36, "hole_barrier_eV": 2.83, "hse06_band_gap_eV": 4.18, "interface_energy_J_per_m2": 2.44, "interface_energy_with_no_reservoir_J_per_m2": 3.67, "values_are": "means over the cells", "cells_without_a_result": 0, "barrier_standard_error_eV": 0.21, "barrier_standard_error_is": "from these cells' scatter", "chemical_potentials_against_the_elements_eV": {"Al": -2.6, "Ga": -0.65, "N": -0.65, "V": -0.92, "B": -0.92}, "cells": [{"contact_face": "(001)", "contact_strains_percent": [-2.0, -3.9], "area_angstrom2": 68.5, "formula": "Al32B58Ga32N72V59", "electron_barrier_eV": 1.53, "hole_barrier_eV": 2.65, "interface_energy_J_per_m2": 2.72, "rough_electron_barrier_at_the_opposite_face_eV": 0.78, "k_mesh": [4, 4, 1], "largest_force_eV_per_angstrom": 0.192, "relaxation_settled": true, "thickest_mixed_layer_angstrom": 0.5, "contact_atoms": 117, "contact_atoms_over_3.6_angstrom_from_the_semiconductors": 68, "structure_from_the_learned_potential": {"lattice_angstrom": [[-1.573, 8.172, 0.0], [-7.864, -2.724, 0.0], [-1.273, 2.797, 36.602]], "species": ["B", "V", "V", "V", "V", "B", "V", "B", "B", "V", "B", "B", "V", "B", "V", "B", "V", "B", "B", "V", "V", "V", "B", "B", "N", "V", "V", "V", "V", "B", "V", "B", "B", "B", "N", "N", "N", "N", "N", "N", "N", "N", "Ga", "Ga", "Ga", "Ga", "Ga", "Ga", "Ga", "Ga", "N", "N", "N", "N", "N", "N", "N", "N", "Al", "Al", "Al", "Al", "Al", "Al", "Al", "Al", "N", "N", "N", "N", "N", "N", "N", "N", "Ga", "Ga", "Ga", "Ga", "Ga", "Ga", "Ga", "Ga", "N", "N", "N", "N", "N", "N", "N", "N", "Al", "Al", "Al", "Al", "Al", "Al", "Al", "Al", "N", "N", "N", "N", "N", "N", "N", "N", "Ga", "Ga", "Ga", "Ga", "Ga", "Ga", "Ga", "Ga", "N", "N", "N", "N", "N", "N", "N", "N", "Al", "Al", "Al", "Al", "Al", "Al", "Al", "Al", "N", "N", "N", "N", "N", "N", "N", "N", "Ga", "Ga", "Ga", "Ga", "Ga", "Ga", "Ga", "Ga", "Al", "N", "Al", "N", "N", "N", "N", "N", "N", "N", "Al", "Al", "Al", "Al", "Al", "Al", "B", "N", "N", "N", "N", "N", "N", "N", "B", "V", "V", "V", "V", "V", "B", "B", "V", "B", "B", "V", "V", "B", "B", "B", "V", "V", "B", "V", "B", "B", "V", "B", "V", "B", "V", "B", "V", "V", "V", "B", "V", "B", "B", "B", "B", "B", "B", "B", "B", "V", "V", "V", "V", "V", "V", "V", "V", "V", "V", "V", "V", "B", "B", "B", "B", "B", "B", "B", "B", "B", "B", "B", "B", "V", "V", "V", "V", "V", "V", "V", "V", "V", "V", "V", "V", "B", "B", "B", "B", "B", "B"], "cartesian_positions_angstrom": [[-7.353, 4.046, -15.291], [-1.699, 6.851, -15.248], [-7.705, 1.864, -15.237], [-5.869, -0.402, -15.221], [-5.596, 5.496, -15.215], [-5.504, 1.766, -15.229], [-3.756, 3.223, -15.192], [-7.615, -1.857, -15.186], [-3.66, -0.502, -15.182], [-1.93, 0.951, -15.168], [-3.404, 5.402, -15.169], [-1.567, 3.134, -15.157], [-5.915, 3.35, -13.804], [-8.163, 3.492, -13.788], [-7.734, 5.606, -13.756], [-6.291, 1.186, -13.731], [-4.08, 1.053, -13.722], [-4.448, -1.124, -13.69], [-0.501, 0.178, -13.666], [-3.824, 6.934, -13.659], [-7.979, -0.304, -13.647], [-1.96, 4.689, -13.648], [-2.342, 2.494, -13.623], [-4.177, 4.768, -13.614], [-7.323, 4.008, -12.638], [-7.716, 2.082, -12.31], [-5.779, 5.443, -12.29], [-5.919, -0.322, -12.289], [-3.946, 3.089, -12.281], [-7.59, -2.076, -12.199], [-1.903, 0.925, -12.189], [-1.584, 3.13, -12.13], [-3.624, -0.421, -12.123], [-3.47, 5.321, -12.083], [-7.877, -2.607, -10.762], [-1.623, 2.683, -10.628], [-3.14, -0.024, -10.628], [-3.186, 5.422, -10.574], [-4.692, 2.747, -10.477], [-7.886, 2.628, -10.437], [-6.245, 0.029, -10.436], [-6.266, 5.443, -10.404], [-7.884, 4.508, -9.987], [-3.118, 7.241, -9.958], [-7.848, -0.857, -9.866], [-1.622, 4.525, -9.853], [-6.248, 1.845, -9.797], [-3.195, 1.782, -9.801], [-4.693, -0.933, -9.777], [-4.719, 4.527, -9.745], [-3.127, 7.265, -7.997], [-7.891, 4.547, -7.979], [-7.871, -0.9, -7.937], [-1.598, 4.522, -7.92], [-3.132, 1.796, -7.898], [-6.278, 1.827, -7.874], [-4.701, -0.899, -7.871], [-4.711, 4.538, -7.844], [-7.877, 2.737, -7.339], [-1.569, 8.172, -7.341], [-6.316, 5.437, -7.314], [-6.29, 0.008, -7.301], [-3.14, 5.458, -7.299], [-3.12, -0.016, -7.298], [-1.57, 2.723, -7.296], [-4.711, 2.719, -7.269], [-6.295, -0.001, -5.432], [-7.87, 2.729, -5.455], [-3.135, -0.005, -5.433], [-4.712, 2.72, -5.411], [-6.302, 5.444, -5.439], [-0.004, 0.003, -5.46], [-1.572, 2.725, -5.432], [-3.143, 5.46, -5.433], [-7.863, -0.911, -4.748], [-1.571, 4.545, -4.749], [-4.719, -0.911, -4.751], [-6.299, 1.819, -4.75], [-7.871, 4.54, -4.752], [-3.138, 7.268, -4.742], [-3.141, 1.812, -4.74], [-4.72, 4.546, -4.749], [-7.864, -0.908, -2.798], [-1.573, 4.54, -2.798], [-4.718, -0.908, -2.798], [-6.291, 1.816, -2.798], [-7.864, 4.54, -2.798], [-3.145, 7.264, -2.798], [-3.145, 1.816, -2.798], [-4.718, 4.54, -2.798], [-6.291, 0.0, -2.226], [-7.864, 2.724, -2.226], [-3.145, 0.0, -2.226], [-4.718, 2.724, -2.226], [-6.291, 5.448, -2.226], [0.0, 0.0, -2.226], [-1.573, 2.724, -2.226], [-3.145, 5.448, -2.226], [-6.291, 0.0, -0.334], [-7.864, 2.724, -0.334], [-3.145, 0.0, -0.334], [-4.718, 2.724, -0.334], [-6.291, 5.448, -0.334], [0.0, 0.0, -0.334], [-1.573, 2.724, -0.334], [-3.145, 5.448, -0.334], [-7.864, -0.908, 0.334], [-1.573, 4.54, 0.334], [-4.718, -0.908, 0.334], [-6.291, 1.816, 0.334], [-7.864, 4.54, 0.334], [-3.145, 7.264, 0.334], [-3.145, 1.816, 0.334], [-4.718, 4.54, 0.334], [-7.864, -0.908, 2.3], [-1.573, 4.54, 2.3], [-4.718, -0.908, 2.3], [-6.291, 1.816, 2.3], [-7.864, 4.54, 2.3], [-3.145, 7.264, 2.3], [-3.145, 1.816, 2.3], [-4.718, 4.54, 2.3], [-6.291, 0.0, 2.872], [-7.864, 2.724, 2.872], [-3.145, 0.0, 2.872], [-4.718, 2.724, 2.872], [-6.291, 5.448, 2.872], [0.0, 0.0, 2.872], [-1.573, 2.724, 2.872], [-3.145, 5.448, 2.872], [-6.292, -0.008, 4.794], [-7.858, 2.721, 4.755], [-3.156, 0.003, 4.787], [-4.72, 2.714, 4.79], [-6.287, 5.448, 4.772], [-0.01, 0.022, 4.765], [-1.56, 2.72, 4.784], [-3.155, 5.457, 4.766], [-7.856, -0.905, 5.467], [-1.577, 4.551, 5.387], [-4.721, -0.919, 5.442], [-6.303, 1.808, 5.43], [-7.878, 4.544, 5.367], [-3.143, 7.276, 5.411], [-3.132, 1.821, 5.435], [-4.716, 4.536, 5.417], [-7.913, 2.758, 7.906], [-1.581, 4.582, 7.333], [0.012, -0.022, 7.972], [-3.129, 7.292, 7.381], [-4.707, 4.519, 7.404], [-6.339, 1.805, 7.432], [-4.713, -0.961, 7.444], [-3.105, 1.833, 7.424], [-7.837, -0.911, 7.514], [-7.903, 4.536, 7.305], [-6.314, 5.348, 7.935], [-3.149, 5.475, 7.927], [-4.72, 2.692, 7.933], [-3.134, -0.007, 7.942], [-6.236, -0.008, 8.045], [-1.542, 2.806, 7.979], [-7.984, 4.09, 10.115], [-6.662, 4.705, 9.69], [-3.077, 5.67, 9.764], [-4.843, 2.41, 9.763], [-3.124, -0.021, 9.789], [-1.305, 3.334, 9.775], [-6.004, 0.087, 10.007], [-9.125, 5.202, 10.011], [-5.696, 1.5, 10.551], [-3.216, 7.401, 10.92], [-3.479, 1.554, 10.925], [-1.484, 5.116, 10.825], [-7.603, 0.243, 10.931], [-5.42, 3.852, 10.926], [-3.769, -0.655, 10.926], [-3.681, 5.238, 10.982], [-7.22, 6.198, 10.888], [-7.906, -1.915, 10.995], [-1.891, 2.993, 11.053], [-5.301, 0.118, 12.309], [-7.124, 2.395, 12.3], [-4.935, 2.279, 12.424], [-3.087, 0.013, 12.435], [-2.844, 5.898, 12.427], [-8.949, 4.637, 12.327], [-5.06, 6.018, 12.44], [-7.058, -1.338, 12.422], [-1.385, 1.457, 12.48], [-1.065, 3.671, 12.464], [-6.77, 4.598, 12.457], [-3.25, 3.734, 12.498], [-5.726, 1.662, 13.866], [-7.454, 0.226, 13.893], [-3.88, -0.593, 13.901], [-3.523, 1.58, 13.912], [-7.547, 3.933, 13.877], [-3.242, 7.478, 13.911], [-1.413, 5.227, 13.908], [-5.353, 3.855, 13.912], [-3.615, 5.309, 13.929], [-7.184, 6.132, 13.903], [-7.797, -1.976, 13.911], [-1.787, 3.038, 13.944], [-1.01, 3.666, 15.413], [-2.842, 5.933, 15.415], [-4.947, 2.296, 15.4], [-3.106, 0.028, 15.408], [-6.779, 4.571, 15.401], [-7.039, -1.329, 15.402], [-7.138, 2.386, 15.388], [-8.966, 4.652, 15.396], [-3.21, 3.751, 15.427], [-1.368, 1.477, 15.415], [-5.044, 6.022, 15.414], [-5.308, 0.118, 15.392], [-3.517, 1.586, 16.904], [-5.349, 3.855, 16.902], [-7.449, 0.226, 16.9], [-7.184, 6.126, 16.898], [-1.418, 5.221, 16.908], [-3.253, 7.489, 16.909], [-1.781, 3.037, 16.91], [-3.615, 5.308, 16.915], [-5.713, 1.67, 16.898], [-3.878, -0.596, 16.906], [-7.543, 3.938, 16.896], [-7.806, -1.963, 16.898], [-1.015, 3.668, 18.403], [-2.845, 5.934, 18.414], [-4.94, 2.3, 18.401], [-3.106, 0.032, 18.409], [-6.773, 4.568, 18.391], [-7.04, -1.328, 18.386], [-7.137, 2.386, 18.398], [-8.972, 4.656, 18.393], [-3.209, 3.752, 18.41], [-1.375, 1.484, 18.393], [-5.039, 6.02, 18.41], [-5.302, 0.118, 18.403], [-3.515, 1.585, 19.909], [-5.345, 3.853, 19.9], [-7.453, 0.236, 19.883], [-7.178, 6.124, 19.873], [-1.422, 5.223, 19.91], [-3.256, 7.486, 19.915], [-1.786, 3.043, 19.904], [-3.611, 5.302, 19.923], [-5.709, 1.673, 19.9], [-3.872, -0.6, 19.911], [-7.544, 3.942, 19.883], [-7.814, -1.958, 19.867]]}, "structure_relaxed_in_r2scan": {"lattice_angstrom": [[-1.573, 8.172, 0.0], [-7.864, -2.724, 0.0], [-1.176, 2.673, 36.667]], "species": ["B", "V", "V", "V", "V", "B", "V", "B", "B", "V", "B", "B", "V", "B", "V", "B", "V", "B", "B", "V", "V", "V", "B", "B", "N", "V", "V", "V", "V", "B", "V", "B", "B", "B", "N", "N", "N", "N", "N", "N", "N", "N", "Ga", "Ga", "Ga", "Ga", "Ga", "Ga", "Ga", "Ga", "N", "N", "N", "N", "N", "N", "N", "N", "Al", "Al", "Al", "Al", "Al", "Al", "Al", "Al", "N", "N", "N", "N", "N", "N", "N", "N", "Ga", "Ga", "Ga", "Ga", "Ga", "Ga", "Ga", "Ga", "N", "N", "N", "N", "N", "N", "N", "N", "Al", "Al", "Al", "Al", "Al", "Al", "Al", "Al", "N", "N", "N", "N", "N", "N", "N", "N", "Ga", "Ga", "Ga", "Ga", "Ga", "Ga", "Ga", "Ga", "N", "N", "N", "N", "N", "N", "N", "N", "Al", "Al", "Al", "Al", "Al", "Al", "Al", "Al", "N", "N", "N", "N", "N", "N", "N", "N", "Ga", "Ga", "Ga", "Ga", "Ga", "Ga", "Ga", "Ga", "Al", "N", "Al", "N", "N", "N", "N", "N", "N", "N", "Al", "Al", "Al", "Al", "Al", "Al", "B", "N", "N", "N", "N", "N", "N", "N", "B", "V", "V", "V", "V", "V", "B", "B", "V", "B", "B", "V", "V", "B", "B", "B", "V", "V", "B", "V", "B", "B", "V", "B", "V", "B", "V", "B", "V", "V", "V", "B", "V", "B", "B", "B", "B", "B", "B", "B", "B", "V", "V", "V", "V", "V", "V", "V", "V", "V", "V", "V", "V", "B", "B", "B", "B", "B", "B", "B", "B", "B", "B", "B", "B", "V", "V", "V", "V", "V", "V", "V", "V", "V", "V", "V", "V", "B", "B", "B", "B", "B", "B"], "cartesian_positions_angstrom": [[-7.383, 4.013, -15.297], [-1.726, 6.824, -15.249], [-7.74, 1.844, -15.248], [-5.908, -0.424, -15.225], [-5.639, 5.469, -15.224], [-5.541, 1.742, -15.231], [-3.785, 3.196, -15.212], [-7.646, -1.888, -15.201], [-3.693, -0.523, -15.2], [-1.956, 0.918, -15.178], [-3.441, 5.378, -15.182], [-1.597, 3.107, -15.167], [-5.952, 3.322, -13.814], [-8.23, 3.468, -13.758], [-7.752, 5.586, -13.776], [-6.324, 1.172, -13.722], [-4.104, 1.039, -13.73], [-4.472, -1.137, -13.728], [-0.508, 0.132, -13.664], [-3.856, 6.908, -13.658], [-8.004, -0.323, -13.673], [-2.015, 4.657, -13.663], [-2.351, 2.47, -13.637], [-4.218, 4.743, -13.638], [-7.357, 3.991, -12.629], [-7.716, 2.066, -12.301], [-5.843, 5.419, -12.304], [-5.941, -0.355, -12.3], [-3.98, 3.05, -12.325], [-7.579, -2.05, -12.204], [-1.937, 0.865, -12.207], [-1.583, 3.112, -12.126], [-3.682, -0.436, -12.139], [-3.451, 5.286, -12.092], [-7.869, -2.594, -10.743], [-1.623, 2.692, -10.602], [-3.121, -0.012, -10.608], [-3.191, 5.42, -10.555], [-4.692, 2.75, -10.45], [-7.879, 2.626, -10.386], [-6.245, 0.02, -10.4], [-6.269, 5.425, -10.362], [-7.892, 4.509, -9.997], [-3.104, 7.238, -9.971], [-7.85, -0.85, -9.867], [-1.627, 4.524, -9.858], [-6.237, 1.837, -9.803], [-3.193, 1.792, -9.811], [-4.689, -0.933, -9.806], [-4.715, 4.523, -9.75], [-3.13, 7.265, -7.975], [-7.893, 4.547, -7.952], [-7.873, -0.898, -7.908], [-1.601, 4.523, -7.894], [-3.134, 1.8, -7.878], [-6.276, 1.825, -7.849], [-4.698, -0.899, -7.86], [-4.712, 4.537, -7.82], [-7.876, 2.734, -7.352], [-1.571, 8.173, -7.343], [-6.316, 5.438, -7.328], [-6.286, 0.007, -7.312], [-3.142, 5.458, -7.305], [-3.122, -0.014, -7.309], [-1.572, 2.724, -7.298], [-4.712, 2.719, -7.275], [-6.292, -0.003, -5.422], [-7.869, 2.727, -5.444], [-3.135, -0.005, -5.423], [-4.711, 2.72, -5.398], [-6.302, 5.444, -5.43], [-0.004, 0.002, -5.444], [-1.572, 2.724, -5.416], [-3.143, 5.46, -5.419], [-7.862, -0.911, -4.756], [-1.57, 4.545, -4.758], [-4.718, -0.912, -4.761], [-6.299, 1.817, -4.761], [-7.87, 4.538, -4.762], [-3.138, 7.268, -4.749], [-3.14, 1.81, -4.748], [-4.721, 4.545, -4.759], [-7.864, -0.908, -2.798], [-1.573, 4.54, -2.798], [-4.718, -0.908, -2.798], [-6.291, 1.816, -2.798], [-7.864, 4.54, -2.798], [-3.145, 7.264, -2.798], [-3.145, 1.816, -2.798], [-4.718, 4.54, -2.798], [-6.291, 0.0, -2.226], [-7.864, 2.724, -2.226], [-3.145, 0.0, -2.226], [-4.718, 2.724, -2.226], [-6.291, 5.448, -2.226], [0.0, 0.0, -2.226], [-1.573, 2.724, -2.226], [-3.145, 5.448, -2.226], [-6.291, 0.0, -0.334], [-7.864, 2.724, -0.334], [-3.145, 0.0, -0.334], [-4.718, 2.724, -0.334], [-6.291, 5.448, -0.334], [0.0, 0.0, -0.334], [-1.573, 2.724, -0.334], [-3.145, 5.448, -0.334], [-7.864, -0.908, 0.334], [-1.573, 4.54, 0.334], [-4.718, -0.908, 0.334], [-6.291, 1.816, 0.334], [-7.864, 4.54, 0.334], [-3.145, 7.264, 0.334], [-3.145, 1.816, 0.334], [-4.718, 4.54, 0.334], [-7.864, -0.908, 2.3], [-1.573, 4.54, 2.3], [-4.718, -0.908, 2.3], [-6.291, 1.816, 2.3], [-7.864, 4.54, 2.3], [-3.145, 7.264, 2.3], [-3.145, 1.816, 2.3], [-4.718, 4.54, 2.3], [-6.291, 0.0, 2.872], [-7.864, 2.724, 2.872], [-3.145, 0.0, 2.872], [-4.718, 2.724, 2.872], [-6.291, 5.448, 2.872], [0.0, 0.0, 2.872], [-1.573, 2.724, 2.872], [-3.145, 5.448, 2.872], [-6.268, -0.007, 4.761], [-7.858, 2.719, 4.752], [-3.153, -0.006, 4.778], [-4.71, 2.719, 4.783], [-6.281, 5.432, 4.763], [-0.013, 0.017, 4.743], [-1.581, 2.73, 4.754], [-3.158, 5.456, 4.766], [-7.86, -0.886, 5.413], [-1.582, 4.547, 5.4], [-4.713, -0.94, 5.462], [-6.288, 1.803, 5.424], [-7.883, 4.551, 5.377], [-3.14, 7.276, 5.443], [-3.129, 1.807, 5.457], [-4.715, 4.532, 5.463], [-7.87, 2.76, 7.825], [-1.573, 4.579, 7.348], [0.015, 0.088, 7.971], [-3.117, 7.293, 7.395], [-4.702, 4.502, 7.454], [-6.307, 1.798, 7.405], [-4.715, -1.01, 7.44], [-3.097, 1.797, 7.434], [-7.854, -0.848, 7.337], [-7.925, 4.544, 7.306], [-6.344, 5.286, 8.023], [-3.128, 5.48, 7.977], [-4.701, 2.659, 7.98], [-3.142, -0.053, 7.993], [-6.263, -0.05, 8.006], [-1.524, 2.787, 7.985], [-7.506, 3.762, 10.804], [-6.69, 4.434, 9.736], [-2.952, 5.617, 9.809], [-4.794, 2.27, 9.79], [-3.113, -0.174, 9.835], [-1.28, 3.232, 9.796], [-6.013, 0.045, 9.88], [-9.132, 6.025, 9.734], [-5.678, 1.327, 10.494], [-3.173, 7.294, 10.982], [-3.438, 1.412, 10.996], [-1.416, 5.005, 10.942], [-7.555, 0.009, 10.912], [-5.289, 3.687, 10.989], [-3.762, -0.819, 10.956], [-3.61, 5.152, 11.011], [-7.237, 5.992, 10.884], [-7.868, -2.164, 11.072], [-1.844, 2.843, 11.064], [-5.238, 0.001, 12.409], [-7.027, 2.223, 12.371], [-4.851, 2.167, 12.506], [-3.033, -0.136, 12.493], [-2.777, 5.785, 12.494], [-8.893, 4.476, 12.491], [-4.994, 5.87, 12.488], [-6.999, -1.474, 12.465], [-1.339, 1.319, 12.55], [-0.961, 3.517, 12.502], [-6.732, 4.443, 12.453], [-3.162, 3.612, 12.543], [-5.65, 1.527, 13.938], [-7.376, 0.075, 13.961], [-3.82, -0.738, 13.959], [-3.45, 1.435, 13.979], [-7.464, 3.78, 13.941], [-3.181, 7.337, 13.99], [-1.34, 5.069, 13.972], [-5.28, 3.715, 13.97], [-3.545, 5.175, 13.984], [-7.118, 5.978, 13.96], [-7.73, -2.112, 13.971], [-1.71, 2.898, 13.996], [-0.94, 3.519, 15.473], [-2.778, 5.786, 15.476], [-4.879, 2.157, 15.464], [-3.045, -0.117, 15.471], [-6.712, 4.423, 15.454], [-6.97, -1.476, 15.461], [-7.071, 2.239, 15.449], [-8.901, 4.507, 15.462], [-3.146, 3.609, 15.479], [-1.308, 1.333, 15.473], [-4.982, 5.878, 15.465], [-5.242, -0.023, 15.452], [-3.444, 1.442, 16.969], [-5.278, 3.71, 16.965], [-7.377, 0.078, 16.965], [-7.112, 5.978, 16.96], [-1.346, 5.075, 16.969], [-3.183, 7.344, 16.975], [-1.712, 2.894, 16.965], [-3.545, 5.164, 16.969], [-5.641, 1.529, 16.957], [-3.809, -0.741, 16.962], [-7.472, 3.796, 16.95], [-7.737, -2.104, 16.953], [-0.951, 3.518, 18.463], [-2.777, 5.782, 18.472], [-4.876, 2.154, 18.458], [-3.042, -0.117, 18.465], [-6.709, 4.418, 18.451], [-6.975, -1.48, 18.445], [-7.076, 2.238, 18.456], [-8.908, 4.51, 18.449], [-3.146, 3.604, 18.467], [-1.313, 1.333, 18.449], [-4.975, 5.871, 18.465], [-5.24, -0.033, 18.459], [-3.448, 1.438, 19.969], [-5.276, 3.709, 19.96], [-7.381, 0.087, 19.945], [-7.106, 5.98, 19.934], [-1.347, 5.078, 19.968], [-3.189, 7.335, 19.972], [-1.715, 2.894, 19.961], [-3.535, 5.152, 19.976], [-5.64, 1.534, 19.952], [-3.803, -0.742, 19.964], [-7.478, 3.804, 19.941], [-7.746, -2.103, 19.924]]}}, {"contact_face": "(001)", "contact_strains_percent": [4.0, -4.9], "area_angstrom2": 60.0, "formula": "Al28B47Ga28N64V50", "electron_barrier_eV": 1.71, "hole_barrier_eV": 2.47, "interface_energy_J_per_m2": 2.52, "rough_electron_barrier_at_the_opposite_face_eV": 1.16, "k_mesh": [4, 4, 1], "largest_force_eV_per_angstrom": 0.018, "relaxation_settled": true, "thickest_mixed_layer_angstrom": 0.6, "contact_atoms": 97, "contact_atoms_over_3.6_angstrom_from_the_semiconductors": 58, "structure_from_the_learned_potential": {"lattice_angstrom": [[-1.573, 8.172, 0.0], [-6.291, -5.448, 0.0], [-2.699, 0.201, 36.689]], "species": ["B", "V", "B", "V", "V", "V", "B", "V", "B", "B", "B", "B", "V", "V", "B", "V", "V", "B", "V", "B", "N", "B", "V", "V", "V", "V", "V", "B", "B", "N", "N", "N", "N", "N", "N", "N", "Ga", "Ga", "Ga", "Ga", "Ga", "Ga", "Ga", "N", "N", "N", "N", "N", "N", "N", "Al", "Al", "Al", "Al", "Al", "Al", "Al", "N", "N", "N", "N", "N", "N", "N", "Ga", "Ga", "Ga", "Ga", "Ga", "Ga", "Ga", "N", "N", "N", "N", "N", "N", "N", "Al", "Al", "Al", "Al", "Al", "Al", "Al", "N", "N", "N", "N", "N", "N", "N", "Ga", "Ga", "Ga", "Ga", "Ga", "Ga", "Ga", "N", "N", "N", "N", "N", "N", "N", "Al", "Al", "Al", "Al", "Al", "Al", "Al", "N", "N", "N", "N", "N", "N", "N", "Ga", "Ga", "Ga", "Ga", "Ga", "Ga", "Ga", "N", "Al", "Al", "N", "N", "N", "N", "N", "N", "Al", "Al", "Al", "Al", "Al", "N", "N", "N", "N", "N", "B", "N", "N", "V", "V", "V", "V", "V", "B", "B", "B", "V", "V", "B", "B", "B", "B", "V", "V", "B", "V", "V", "V", "V", "B", "B", "B", "B", "B", "V", "V", "B", "B", "B", "B", "B", "V", "V", "V", "V", "V", "B", "B", "B", "B", "B", "V", "V", "V", "V", "V", "B", "B", "B", "B", "B", "V", "V", "V", "V", "V", "B", "B", "B", "B", "B", "V", "V", "V", "V", "V"], "cartesian_positions_angstrom": [[-7.114, -0.59, -15.384], [-3.105, 4.808, -15.362], [-2.717, 7.059, -15.362], [-3.415, -1.178, -15.339], [-1.178, 2.622, -15.33], [-5.292, 0.994, -15.315], [-3.053, 1.045, -15.307], [-7.143, 3.19, -15.282], [-5.196, -2.772, -15.269], [-4.898, 3.205, -15.252], [-1.631, 4.199, -13.957], [-3.531, 6.387, -13.926], [-1.517, 0.492, -13.872], [-1.232, 6.423, -13.849], [-3.831, 0.381, -13.802], [-5.627, -1.201, -13.797], [-3.364, 2.616, -13.786], [-5.949, -3.417, -13.711], [-5.263, 4.76, -13.736], [-5.662, 2.49, -13.682], [-0.986, 4.767, -12.683], [-2.774, 7.104, -12.592], [-1.173, 2.804, -12.388], [-2.999, 5.002, -12.372], [-7.306, 3.11, -12.326], [-3.265, -1.008, -12.323], [-5.597, 0.693, -12.29], [-4.871, 3.05, -12.189], [-5.013, -2.733, -12.149], [-4.764, 2.716, -10.672], [-4.778, -2.704, -10.599], [-3.18, -0.088, -10.566], [-1.552, 2.715, -10.506], [-7.818, 2.756, -10.471], [-3.135, 5.36, -10.467], [-6.215, 0.088, -10.447], [-3.151, 1.78, -9.983], [-1.542, -0.933, -9.919], [-4.758, 4.533, -9.887], [-1.493, 4.557, -9.844], [-6.303, -3.628, -9.78], [-4.741, -0.911, -9.784], [-6.288, 1.846, -9.752], [-3.162, 1.814, -7.992], [-1.565, -0.906, -7.942], [-4.738, 4.533, -7.942], [-1.556, 4.544, -7.905], [-6.29, -3.626, -7.872], [-4.715, -0.928, -7.874], [-6.28, 1.83, -7.853], [-3.147, 5.452, -7.344], [-3.134, 0.004, -7.336], [-1.593, 2.726, -7.327], [-4.701, 2.726, -7.305], [-0.012, -0.002, -7.293], [-6.287, -0.003, -7.284], [-4.715, -2.734, -7.276], [-4.716, -2.728, -5.415], [-6.291, 0.0, -5.418], [-3.143, 0.006, -5.452], [-4.709, 2.727, -5.435], [-0.005, -0.0, -5.424], [-1.582, 2.723, -5.447], [-3.151, 5.449, -5.457], [-6.299, -3.63, -4.749], [-1.58, 4.54, -4.755], [-4.712, -0.904, -4.749], [-6.289, 1.821, -4.749], [-1.578, -0.911, -4.754], [-3.144, 1.814, -4.748], [-4.712, 4.54, -4.746], [-6.291, -3.632, -2.798], [-1.573, 4.54, -2.798], [-4.718, -0.908, -2.798], [-6.291, 1.816, -2.798], [-1.573, -0.908, -2.798], [-3.145, 1.816, -2.798], [-4.718, 4.54, -2.798], [-4.718, -2.724, -2.226], [-6.291, 0.0, -2.226], [-3.145, 0.0, -2.226], [-4.718, 2.724, -2.226], [0.0, 0.0, -2.226], [-1.573, 2.724, -2.226], [-3.145, 5.448, -2.226], [-4.718, -2.724, -0.334], [-6.291, 0.0, -0.334], [-3.145, 0.0, -0.334], [-4.718, 2.724, -0.334], [0.0, 0.0, -0.334], [-1.573, 2.724, -0.334], [-3.145, 5.448, -0.334], [-6.291, -3.632, 0.334], [-1.573, 4.54, 0.334], [-4.718, -0.908, 0.334], [-6.291, 1.816, 0.334], [-1.573, -0.908, 0.334], [-3.145, 1.816, 0.334], [-4.718, 4.54, 0.334], [-6.291, -3.632, 2.3], [-1.573, 4.54, 2.3], [-4.718, -0.908, 2.3], [-6.291, 1.816, 2.3], [-1.573, -0.908, 2.3], [-3.145, 1.816, 2.3], [-4.718, 4.54, 2.3], [-4.718, -2.724, 2.872], [-6.291, 0.0, 2.872], [-3.145, 0.0, 2.872], [-4.718, 2.724, 2.872], [0.0, 0.0, 2.872], [-1.573, 2.724, 2.872], [-3.145, 5.448, 2.872], [-4.718, -2.725, 4.769], [-6.29, 0.005, 4.777], [-3.157, -0.007, 4.785], [-4.708, 2.725, 4.761], [-0.006, 0.011, 4.769], [-1.575, 2.73, 4.784], [-3.148, 5.438, 4.778], [-6.288, -3.619, 5.424], [-1.566, 4.549, 5.436], [-4.732, -0.921, 5.436], [-6.286, 1.835, 5.401], [-1.571, -0.914, 5.406], [-3.147, 1.813, 5.425], [-4.727, 4.531, 5.419], [-6.284, 1.871, 7.349], [-4.695, 2.688, 7.99], [-4.709, -2.765, 8.004], [-4.737, 4.509, 7.395], [-4.75, -0.948, 7.435], [-6.287, -3.599, 7.406], [-1.561, -0.932, 7.376], [-3.142, 1.788, 7.413], [-1.553, 4.566, 7.428], [-3.142, -0.049, 7.917], [-0.017, 0.024, 7.921], [-3.159, 5.427, 7.936], [-6.28, 0.08, 7.965], [-1.581, 2.736, 7.963], [-3.272, -0.341, 9.745], [-6.106, 0.632, 9.748], [-6.385, -5.182, 9.757], [-3.451, 5.15, 9.778], [-1.616, 2.796, 9.82], [-4.604, 4.274, 10.176], [-4.544, 2.776, 10.021], [-4.429, -3.354, 10.232], [-4.305, 0.685, 10.804], [-6.332, 2.634, 10.782], [-6.368, -3.353, 10.894], [-2.447, -1.509, 10.917], [-2.004, 4.432, 10.963], [-2.286, 2.207, 10.954], [-0.695, -0.071, 10.99], [-6.569, 0.404, 11.048], [-3.903, 2.863, 12.3], [-4.18, -3.109, 12.337], [-6.076, -4.815, 12.434], [-1.6, 2.869, 12.446], [-5.78, 1.212, 12.428], [-3.854, -0.891, 12.451], [-2.033, 0.663, 12.484], [-1.741, 6.603, 12.492], [-3.506, 5.068, 12.461], [-6.106, -1.029, 12.521], [-6.107, 2.821, 13.885], [-6.405, -3.188, 13.906], [-4.225, 0.66, 13.904], [-2.408, 2.236, 13.903], [-4.292, 4.392, 13.879], [-0.516, 0.036, 13.929], [-4.58, -1.594, 13.913], [-6.487, 0.581, 13.926], [-2.345, -1.539, 13.917], [-2.021, 4.444, 13.916], [-3.524, 5.056, 15.399], [-3.836, -0.925, 15.404], [-6.031, -4.75, 15.406], [-5.726, 1.254, 15.403], [-1.63, 2.877, 15.403], [-1.694, 6.644, 15.42], [-2.008, 0.659, 15.415], [-4.203, -3.166, 15.395], [-3.899, 2.834, 15.393], [-6.089, -0.984, 15.417], [-4.279, 4.4, 16.89], [-4.591, -1.59, 16.892], [-0.506, 0.048, 16.904], [-6.483, 0.594, 16.898], [-2.394, 2.225, 16.898], [-6.11, 2.821, 16.899], [-6.423, -3.176, 16.899], [-2.335, -1.539, 16.892], [-2.019, 4.451, 16.894], [-4.224, 0.644, 16.896], [-3.517, 5.061, 18.377], [-3.835, -0.927, 18.375], [-6.036, -4.743, 18.4], [-5.726, 1.253, 18.387], [-1.628, 2.88, 18.394], [-1.692, 6.65, 18.391], [-2.002, 0.656, 18.399], [-4.208, -3.161, 18.376], [-3.889, 2.829, 18.388], [-6.096, -0.978, 18.381], [-4.282, 4.4, 19.853], [-4.598, -1.581, 19.851], [-0.504, 0.046, 19.903], [-6.488, 0.596, 19.876], [-2.381, 2.221, 19.896], [-6.116, 2.819, 19.889], [-6.423, -3.181, 19.897], [-2.334, -1.53, 19.864], [-2.012, 4.446, 19.878], [-4.228, 0.649, 19.869]]}, "structure_relaxed_in_r2scan": {"lattice_angstrom": [[-1.573, 8.172, 0.0], [-6.291, -5.448, 0.0], [-2.669, 0.225, 36.706]], "species": ["B", "V", "B", "V", "V", "V", "B", "V", "B", "B", "B", "B", "V", "V", "B", "V", "V", "B", "V", "B", "N", "B", "V", "V", "V", "V", "V", "B", "B", "N", "N", "N", "N", "N", "N", "N", "Ga", "Ga", "Ga", "Ga", "Ga", "Ga", "Ga", "N", "N", "N", "N", "N", "N", "N", "Al", "Al", "Al", "Al", "Al", "Al", "Al", "N", "N", "N", "N", "N", "N", "N", "Ga", "Ga", "Ga", "Ga", "Ga", "Ga", "Ga", "N", "N", "N", "N", "N", "N", "N", "Al", "Al", "Al", "Al", "Al", "Al", "Al", "N", "N", "N", "N", "N", "N", "N", "Ga", "Ga", "Ga", "Ga", "Ga", "Ga", "Ga", "N", "N", "N", "N", "N", "N", "N", "Al", "Al", "Al", "Al", "Al", "Al", "Al", "N", "N", "N", "N", "N", "N", "N", "Ga", "Ga", "Ga", "Ga", "Ga", "Ga", "Ga", "N", "Al", "Al", "N", "N", "N", "N", "N", "N", "Al", "Al", "Al", "Al", "Al", "N", "N", "N", "N", "N", "B", "N", "N", "V", "V", "V", "V", "V", "B", "B", "B", "V", "V", "B", "B", "B", "B", "V", "V", "B", "V", "V", "V", "V", "B", "B", "B", "B", "B", "V", "V", "B", "B", "B", "B", "B", "V", "V", "V", "V", "V", "B", "B", "B", "B", "B", "V", "V", "V", "V", "V", "B", "B", "B", "B", "B", "V", "V", "V", "V", "V", "B", "B", "B", "B", "B", "V", "V", "V", "V", "V"], "cartesian_positions_angstrom": [[-7.147, -0.614, -15.4], [-3.133, 4.797, -15.371], [-2.753, 7.036, -15.39], [-3.448, -1.195, -15.366], [-1.215, 2.61, -15.355], [-5.33, 0.976, -15.336], [-3.09, 1.018, -15.338], [-7.186, 3.171, -15.296], [-5.232, -2.799, -15.289], [-4.933, 3.176, -15.267], [-1.658, 4.181, -13.959], [-3.551, 6.379, -13.946], [-1.549, 0.474, -13.909], [-1.262, 6.402, -13.88], [-3.869, 0.368, -13.842], [-5.648, -1.232, -13.832], [-3.37, 2.593, -13.805], [-5.978, -3.412, -13.736], [-5.287, 4.747, -13.751], [-5.675, 2.484, -13.681], [-0.987, 4.744, -12.694], [-2.785, 7.119, -12.596], [-1.216, 2.768, -12.402], [-3.017, 5.034, -12.362], [-7.37, 3.077, -12.37], [-3.296, -0.976, -12.381], [-5.653, 0.609, -12.333], [-4.82, 3.087, -12.194], [-4.941, -2.719, -12.135], [-4.756, 2.743, -10.675], [-4.776, -2.709, -10.583], [-3.18, -0.082, -10.546], [-1.549, 2.716, -10.478], [-7.809, 2.765, -10.444], [-3.133, 5.366, -10.421], [-6.227, 0.079, -10.424], [-3.154, 1.783, -10.005], [-1.542, -0.922, -9.94], [-4.758, 4.537, -9.875], [-1.5, 4.55, -9.841], [-6.302, -3.626, -9.785], [-4.737, -0.908, -9.796], [-6.278, 1.855, -9.776], [-3.162, 1.817, -7.972], [-1.563, -0.903, -7.919], [-4.738, 4.534, -7.913], [-1.557, 4.543, -7.88], [-6.288, -3.623, -7.851], [-4.713, -0.927, -7.857], [-6.276, 1.83, -7.844], [-3.145, 5.457, -7.348], [-3.131, 0.005, -7.345], [-1.593, 2.725, -7.331], [-4.701, 2.725, -7.309], [-0.008, -0.002, -7.304], [-6.283, -0.001, -7.295], [-4.716, -2.73, -7.278], [-4.714, -2.727, -5.401], [-6.288, 0.001, -5.41], [-3.142, 0.006, -5.441], [-4.708, 2.726, -5.422], [-0.001, -0.001, -5.416], [-1.58, 2.722, -5.434], [-3.148, 5.448, -5.444], [-6.298, -3.631, -4.757], [-1.578, 4.54, -4.764], [-4.711, -0.903, -4.757], [-6.288, 1.82, -4.757], [-1.576, -0.91, -4.763], [-3.142, 1.813, -4.755], [-4.71, 4.54, -4.753], [-6.291, -3.632, -2.798], [-1.573, 4.54, -2.798], [-4.718, -0.908, -2.798], [-6.291, 1.816, -2.798], [-1.573, -0.908, -2.798], [-3.145, 1.816, -2.798], [-4.718, 4.54, -2.798], [-4.718, -2.724, -2.226], [-6.291, 0.0, -2.226], [-3.145, 0.0, -2.226], [-4.718, 2.724, -2.226], [0.0, 0.0, -2.226], [-1.573, 2.724, -2.226], [-3.145, 5.448, -2.226], [-4.718, -2.724, -0.334], [-6.291, 0.0, -0.334], [-3.145, 0.0, -0.334], [-4.718, 2.724, -0.334], [0.0, 0.0, -0.334], [-1.573, 2.724, -0.334], [-3.145, 5.448, -0.334], [-6.291, -3.632, 0.334], [-1.573, 4.54, 0.334], [-4.718, -0.908, 0.334], [-6.291, 1.816, 0.334], [-1.573, -0.908, 0.334], [-3.145, 1.816, 0.334], [-4.718, 4.54, 0.334], [-6.291, -3.632, 2.3], [-1.573, 4.54, 2.3], [-4.718, -0.908, 2.3], [-6.291, 1.816, 2.3], [-1.573, -0.908, 2.3], [-3.145, 1.816, 2.3], [-4.718, 4.54, 2.3], [-4.718, -2.724, 2.872], [-6.291, 0.0, 2.872], [-3.145, 0.0, 2.872], [-4.718, 2.724, 2.872], [0.0, 0.0, 2.872], [-1.573, 2.724, 2.872], [-3.145, 5.448, 2.872], [-4.716, -2.725, 4.757], [-6.286, 0.001, 4.767], [-3.156, -0.012, 4.774], [-4.707, 2.725, 4.749], [-0.006, 0.013, 4.757], [-1.573, 2.729, 4.771], [-3.147, 5.436, 4.769], [-6.284, -3.616, 5.435], [-1.564, 4.547, 5.444], [-4.731, -0.928, 5.454], [-6.285, 1.833, 5.402], [-1.569, -0.916, 5.413], [-3.147, 1.81, 5.426], [-4.731, 4.529, 5.432], [-6.284, 1.87, 7.329], [-4.696, 2.681, 7.999], [-4.707, -2.774, 8.068], [-4.738, 4.506, 7.389], [-4.743, -0.952, 7.438], [-6.284, -3.597, 7.392], [-1.559, -0.934, 7.367], [-3.142, 1.785, 7.389], [-1.55, 4.563, 7.42], [-3.136, -0.046, 7.927], [-0.009, 0.025, 7.921], [-3.159, 5.422, 7.934], [-6.272, 0.085, 7.972], [-1.581, 2.728, 7.964], [-3.248, -0.308, 9.751], [-6.101, 0.677, 9.734], [-6.367, -5.15, 9.736], [-3.449, 5.134, 9.758], [-1.645, 2.777, 9.812], [-4.609, 4.285, 10.154], [-4.581, 2.789, 9.961], [-4.432, -3.298, 10.203], [-4.304, 0.697, 10.806], [-6.312, 2.657, 10.799], [-6.403, -3.335, 10.902], [-2.482, -1.545, 10.905], [-2.027, 4.428, 10.964], [-2.324, 2.189, 10.928], [-0.689, -0.1, 10.935], [-6.581, 0.382, 11.005], [-3.893, 2.882, 12.311], [-4.145, -3.063, 12.317], [-6.09, -4.808, 12.424], [-1.601, 2.866, 12.444], [-5.783, 1.218, 12.432], [-3.852, -0.862, 12.45], [-2.021, 0.667, 12.479], [-1.744, 6.612, 12.472], [-3.495, 5.077, 12.475], [-6.11, -1.032, 12.508], [-6.111, 2.833, 13.877], [-6.411, -3.183, 13.906], [-4.229, 0.667, 13.915], [-2.406, 2.244, 13.904], [-4.294, 4.408, 13.885], [-0.509, 0.044, 13.92], [-4.57, -1.584, 13.902], [-6.481, 0.59, 13.916], [-2.342, -1.531, 13.918], [-2.023, 4.444, 13.921], [-3.531, 5.062, 15.402], [-3.841, -0.921, 15.403], [-6.036, -4.742, 15.401], [-5.732, 1.262, 15.4], [-1.632, 2.88, 15.404], [-1.698, 6.65, 15.411], [-2.013, 0.664, 15.405], [-4.209, -3.156, 15.384], [-3.9, 2.843, 15.386], [-6.093, -0.977, 15.404], [-4.281, 4.41, 16.888], [-4.591, -1.584, 16.887], [-0.506, 0.057, 16.899], [-6.483, 0.601, 16.888], [-2.392, 2.233, 16.894], [-6.113, 2.826, 16.894], [-6.42, -3.172, 16.9], [-2.333, -1.532, 16.888], [-2.017, 4.455, 16.894], [-4.224, 0.65, 16.896], [-3.521, 5.064, 18.377], [-3.837, -0.926, 18.374], [-6.04, -4.74, 18.398], [-5.73, 1.254, 18.383], [-1.63, 2.88, 18.394], [-1.699, 6.659, 18.389], [-2.008, 0.658, 18.398], [-4.216, -3.159, 18.375], [-3.892, 2.832, 18.384], [-6.104, -0.972, 18.374], [-4.284, 4.408, 19.852], [-4.595, -1.574, 19.848], [-0.499, 0.058, 19.907], [-6.486, 0.605, 19.866], [-2.378, 2.23, 19.891], [-6.117, 2.824, 19.886], [-6.422, -3.18, 19.906], [-2.33, -1.524, 19.866], [-2.01, 4.448, 19.884], [-4.224, 0.657, 19.866]]}}, {"contact_face": "(021)", "contact_strains_percent": [6.4, -6.5], "area_angstrom2": 60.0, "formula": "Al28B41Ga28N63V48", "electron_barrier_eV": 1.45, "hole_barrier_eV": 2.73, "interface_energy_J_per_m2": 2.04, "rough_electron_barrier_at_the_opposite_face_eV": 0.83, "k_mesh": [6, 2, 1], "largest_force_eV_per_angstrom": 0.078, "relaxation_settled": true, "thickest_mixed_layer_angstrom": 0.0, "contact_atoms": 89, "contact_atoms_over_3.6_angstrom_from_the_semiconductors": 52, "structure_from_the_learned_potential": {"lattice_angstrom": [[0.0, 5.448, 0.0], [-11.009, -2.724, 0.0], [-1.665, 0.086, 35.267]], "species": ["V", "V", "V", "V", "V", "V", "V", "V", "B", "B", "B", "B", "B", "B", "B", "B", "V", "V", "V", "V", "V", "V", "V", "V", "N", "N", "N", "N", "N", "N", "N", "Ga", "Ga", "Ga", "Ga", "Ga", "Ga", "Ga", "N", "N", "N", "N", "N", "N", "N", "Al", "Al", "Al", "Al", "Al", "Al", "Al", "N", "N", "N", "N", "N", "N", "N", "Ga", "Ga", "Ga", "Ga", "Ga", "Ga", "Ga", "N", "N", "N", "N", "N", "N", "N", "Al", "Al", "Al", "Al", "Al", "Al", "Al", "N", "N", "N", "N", "N", "N", "N", "Ga", "Ga", "Ga", "Ga", "Ga", "Ga", "Ga", "N", "N", "N", "N", "N", "N", "N", "Al", "Al", "Al", "Al", "Al", "Al", "Al", "N", "N", "N", "N", "N", "N", "N", "Ga", "Ga", "Ga", "Ga", "Ga", "Ga", "Ga", "N", "Al", "N", "Al", "N", "N", "N", "N", "Al", "N", "Al", "Al", "Al", "Al", "N", "N", "N", "N", "B", "N", "N", "N", "V", "V", "V", "V", "V", "V", "V", "V", "B", "B", "B", "B", "B", "B", "B", "B", "V", "V", "V", "V", "V", "V", "V", "V", "B", "B", "B", "B", "B", "B", "B", "B", "V", "V", "V", "V", "V", "V", "V", "V", "B", "B", "B", "B", "B", "B", "B", "B", "V", "V", "V", "V", "V", "V", "V", "V", "B", "B", "B", "B", "B", "B", "B", "B"], "cartesian_positions_angstrom": [[-10.3, 0.907, -14.942], [-7.544, 1.561, -14.916], [-2.041, 2.94, -14.915], [-4.794, 2.242, -14.893], [-9.545, -1.966, -14.666], [-1.297, 0.1, -14.648], [-6.78, -1.315, -14.628], [-4.039, -0.613, -14.608], [-8.552, -0.143, -13.916], [-0.298, 1.936, -13.922], [-3.067, 1.253, -13.852], [-5.805, 0.536, -13.851], [-9.056, 1.582, -13.325], [-0.728, 3.681, -13.316], [-6.27, 2.217, -13.292], [-3.502, 2.951, -13.281], [-2.562, -0.621, -12.569], [-8.041, 3.271, -12.5], [-5.325, 3.956, -12.446], [-10.829, -2.65, -12.468], [-9.967, -0.142, -12.332], [-7.303, 0.532, -12.3], [-1.721, 2.083, -12.295], [-4.527, 1.267, -12.21], [-6.208, 0.01, -10.672], [-3.155, 0.043, -10.653], [-4.753, 2.739, -10.61], [-7.857, 2.707, -10.567], [-10.985, 2.704, -10.488], [-1.597, 2.709, -10.457], [-9.406, -0.003, -10.477], [-1.562, 4.55, -9.865], [-6.28, 1.855, -9.856], [-4.657, -0.908, -9.846], [-7.822, -0.93, -9.847], [-9.414, 1.82, -9.843], [-3.179, 1.84, -9.816], [0.0, 1.791, -9.809], [-6.292, 1.808, -7.926], [-4.715, -0.91, -7.928], [-1.586, 4.547, -7.925], [-7.841, -0.911, -7.925], [-3.166, 1.812, -7.902], [-9.428, 1.817, -7.902], [0.002, 1.817, -7.89], [-9.428, 0.002, -7.311], [-1.578, 2.729, -7.312], [-0.0, 5.443, -7.306], [-6.285, 0.001, -7.308], [-7.862, 2.72, -7.305], [-4.729, 2.722, -7.301], [-3.145, -0.002, -7.298], [-9.432, -0.002, -5.439], [-6.289, 0.002, -5.441], [-7.862, 2.726, -5.438], [-3.149, 0.0, -5.434], [-4.723, 2.728, -5.437], [-0.003, -0.003, -5.436], [-1.577, 2.726, -5.441], [-11.009, -0.908, -4.752], [-7.862, -0.907, -4.747], [-9.437, 1.816, -4.749], [-4.72, -0.906, -4.744], [-6.293, 1.817, -4.745], [-1.574, 4.54, -4.746], [-3.147, 1.819, -4.747], [-11.009, -0.908, -2.798], [-7.864, -0.908, -2.798], [-9.436, 1.816, -2.798], [-4.718, -0.908, -2.798], [-6.291, 1.816, -2.798], [-1.573, 4.54, -2.798], [-3.145, 1.816, -2.798], [-9.436, 0.0, -2.226], [-6.291, 0.0, -2.226], [-7.864, 2.724, -2.226], [-3.145, 0.0, -2.226], [-4.718, 2.724, -2.226], [0.0, 0.0, -2.226], [-1.573, 2.724, -2.226], [-9.436, 0.0, -0.334], [-6.291, 0.0, -0.334], [-7.864, 2.724, -0.334], [-3.145, 0.0, -0.334], [-4.718, 2.724, -0.334], [0.0, 0.0, -0.334], [-1.573, 2.724, -0.334], [-11.009, -0.908, 0.334], [-7.864, -0.908, 0.334], [-9.436, 1.816, 0.334], [-4.718, -0.908, 0.334], [-6.291, 1.816, 0.334], [-1.573, 4.54, 0.334], [-3.145, 1.816, 0.334], [-11.009, -0.908, 2.3], [-7.864, -0.908, 2.3], [-9.436, 1.816, 2.3], [-4.718, -0.908, 2.3], [-6.291, 1.816, 2.3], [-1.573, 4.54, 2.3], [-3.145, 1.816, 2.3], [-9.436, 0.0, 2.872], [-6.291, 0.0, 2.872], [-7.864, 2.724, 2.872], [-3.145, 0.0, 2.872], [-4.718, 2.724, 2.872], [0.0, 0.0, 2.872], [-1.573, 2.724, 2.872], [-9.456, 0.022, 4.796], [-6.282, -0.009, 4.778], [-7.89, 2.728, 4.754], [-3.112, -0.008, 4.757], [-4.713, 2.696, 4.761], [-0.009, 0.022, 4.794], [-1.573, 2.728, 4.812], [-11.012, -0.899, 5.473], [-7.879, -0.908, 5.38], [-9.456, 1.846, 5.437], [-4.67, -0.928, 5.364], [-6.317, 1.831, 5.368], [-1.56, 4.547, 5.464], [-3.145, 1.785, 5.432], [-4.635, -0.968, 7.302], [-7.887, 2.786, 7.955], [-6.37, 1.83, 7.335], [-3.132, -0.075, 8.049], [-9.457, 1.897, 7.44], [-7.862, -0.899, 7.347], [-3.173, 1.734, 7.417], [-1.534, 4.545, 7.478], [-0.002, 0.033, 8.096], [-10.996, -0.875, 7.528], [-6.239, -0.011, 7.722], [-4.763, 2.671, 7.87], [-9.371, 0.079, 7.957], [-1.634, 2.712, 7.99], [-5.896, -0.161, 9.486], [-5.094, 2.689, 9.71], [-8.983, 0.38, 9.749], [-2.013, 2.69, 9.81], [-5.49, -1.375, 10.16], [-2.902, -0.288, 10.105], [-0.01, 0.067, 10.186], [-8.183, 3.298, 10.234], [-4.63, 0.659, 10.782], [-9.908, -0.963, 10.781], [-7.334, -0.26, 10.827], [-1.701, 1.189, 10.81], [-1.078, 3.902, 10.943], [-9.294, 1.764, 10.994], [-3.667, 3.188, 11.012], [-6.548, 2.465, 11.135], [-5.513, -1.189, 11.886], [-2.854, -0.394, 11.717], [-0.016, 0.155, 11.817], [-8.277, -1.931, 11.858], [-6.002, 0.507, 12.42], [-3.232, 1.262, 12.402], [-0.446, 1.873, 12.398], [-8.754, -0.228, 12.481], [-10.51, 0.981, 13.13], [-5.002, 2.36, 13.173], [-7.776, 1.624, 13.174], [-2.229, 3.057, 13.152], [-4.229, -0.486, 13.418], [-7.004, -1.206, 13.446], [-1.504, 0.178, 13.388], [-9.762, -1.91, 13.439], [-6.019, 0.632, 14.201], [-3.257, 1.341, 14.181], [-0.513, 1.992, 14.176], [-8.79, -0.074, 14.214], [-6.474, 2.329, 14.806], [-3.711, 3.031, 14.797], [-0.96, 3.7, 14.791], [-9.234, 1.639, 14.808], [-5.488, -1.288, 15.572], [-2.737, -0.598, 15.56], [0.012, 0.07, 15.566], [-8.243, -1.984, 15.578], [-7.486, 0.61, 15.825], [-4.728, 1.305, 15.816], [-1.977, 1.983, 15.809], [-10.243, -0.072, 15.823], [-6.503, 2.44, 16.588], [-3.752, 3.133, 16.58], [-1.004, 3.81, 16.575], [-9.26, 1.756, 16.586], [-6.954, -1.304, 17.203], [-4.206, -0.613, 17.198], [-1.455, 0.068, 17.189], [-9.707, -1.985, 17.197], [-5.979, 0.528, 17.968], [-3.23, 1.215, 17.957], [-0.47, 1.889, 17.954], [-8.724, -0.158, 17.965], [-7.968, 2.429, 18.216], [-5.219, 3.115, 18.213], [-2.468, 3.803, 18.2], [-10.724, 1.753, 18.203], [-6.987, -1.194, 18.992], [-4.244, -0.503, 18.987], [-1.492, 0.179, 18.97], [-9.739, -1.875, 18.978], [-7.438, 0.497, 19.61], [-4.697, 1.195, 19.602], [-1.937, 1.885, 19.574], [-10.185, -0.178, 19.583]]}, "structure_relaxed_in_r2scan": {"lattice_angstrom": [[0.0, 5.448, 0.0], [-11.009, -2.724, 0.0], [-1.756, 0.149, 35.271]], "species": ["V", "V", "V", "V", "V", "V", "V", "V", "B", "B", "B", "B", "B", "B", "B", "B", "V", "V", "V", "V", "V", "V", "V", "V", "N", "N", "N", "N", "N", "N", "N", "Ga", "Ga", "Ga", "Ga", "Ga", "Ga", "Ga", "N", "N", "N", "N", "N", "N", "N", "Al", "Al", "Al", "Al", "Al", "Al", "Al", "N", "N", "N", "N", "N", "N", "N", "Ga", "Ga", "Ga", "Ga", "Ga", "Ga", "Ga", "N", "N", "N", "N", "N", "N", "N", "Al", "Al", "Al", "Al", "Al", "Al", "Al", "N", "N", "N", "N", "N", "N", "N", "Ga", "Ga", "Ga", "Ga", "Ga", "Ga", "Ga", "N", "N", "N", "N", "N", "N", "N", "Al", "Al", "Al", "Al", "Al", "Al", "Al", "N", "N", "N", "N", "N", "N", "N", "Ga", "Ga", "Ga", "Ga", "Ga", "Ga", "Ga", "N", "Al", "N", "Al", "N", "N", "N", "N", "Al", "N", "Al", "Al", "Al", "Al", "N", "N", "N", "N", "B", "N", "N", "N", "V", "V", "V", "V", "V", "V", "V", "V", "B", "B", "B", "B", "B", "B", "B", "B", "V", "V", "V", "V", "V", "V", "V", "V", "B", "B", "B", "B", "B", "B", "B", "B", "V", "V", "V", "V", "V", "V", "V", "V", "B", "B", "B", "B", "B", "B", "B", "B", "V", "V", "V", "V", "V", "V", "V", "V", "B", "B", "B", "B", "B", "B", "B", "B"], "cartesian_positions_angstrom": [[-10.203, 0.872, -14.949], [-7.447, 1.528, -14.929], [-1.941, 2.92, -14.945], [-4.703, 2.224, -14.913], [-9.46, -1.992, -14.664], [-1.204, 0.08, -14.638], [-6.692, -1.336, -14.641], [-3.939, -0.623, -14.602], [-8.474, -0.176, -13.937], [-0.218, 1.923, -13.897], [-2.97, 1.254, -13.904], [-5.704, 0.517, -13.859], [-8.945, 1.526, -13.328], [-0.633, 3.636, -13.331], [-6.195, 2.2, -13.314], [-3.408, 2.961, -13.336], [-2.462, -0.62, -12.653], [-7.989, 3.288, -12.539], [-5.253, 3.926, -12.475], [-10.707, -2.673, -12.479], [-9.85, -0.163, -12.302], [-7.183, 0.422, -12.349], [-1.702, 2.046, -12.322], [-4.391, 1.366, -12.263], [-6.227, -0.0, -10.615], [-3.142, 0.031, -10.638], [-4.721, 2.718, -10.591], [-7.849, 2.722, -10.532], [-10.985, 2.714, -10.482], [-1.586, 2.702, -10.443], [-9.446, 0.011, -10.396], [-1.556, 4.541, -9.887], [-6.28, 1.852, -9.875], [-4.651, -0.916, -9.863], [-7.843, -0.923, -9.873], [-9.409, 1.84, -9.842], [-3.151, 1.824, -9.821], [-0.009, 1.788, -9.805], [-6.287, 1.81, -7.908], [-4.71, -0.912, -7.915], [-1.581, 4.546, -7.906], [-7.843, -0.906, -7.9], [-3.16, 1.808, -7.877], [-9.431, 1.825, -7.87], [-0.003, 1.815, -7.854], [-9.427, 0.004, -7.321], [-1.576, 2.729, -7.315], [-0.001, 5.444, -7.307], [-6.285, 0.001, -7.322], [-7.859, 2.726, -7.316], [-4.725, 2.72, -7.312], [-3.141, -0.005, -7.308], [-9.43, -0.002, -5.425], [-6.284, 0.001, -5.431], [-7.858, 2.725, -5.424], [-3.147, -0.002, -5.422], [-4.72, 2.727, -5.426], [-0.002, -0.004, -5.417], [-1.576, 2.726, -5.424], [-11.007, -0.908, -4.762], [-7.86, -0.907, -4.759], [-9.434, 1.815, -4.76], [-4.718, -0.907, -4.754], [-6.29, 1.816, -4.756], [-1.573, 4.539, -4.753], [-3.146, 1.817, -4.758], [-11.009, -0.908, -2.798], [-7.864, -0.908, -2.798], [-9.436, 1.816, -2.798], [-4.718, -0.908, -2.798], [-6.291, 1.816, -2.798], [-1.573, 4.54, -2.798], [-3.145, 1.816, -2.798], [-9.436, 0.0, -2.226], [-6.291, 0.0, -2.226], [-7.864, 2.724, -2.226], [-3.145, 0.0, -2.226], [-4.718, 2.724, -2.226], [0.0, 0.0, -2.226], [-1.573, 2.724, -2.226], [-9.436, 0.0, -0.334], [-6.291, 0.0, -0.334], [-7.864, 2.724, -0.334], [-3.145, 0.0, -0.334], [-4.718, 2.724, -0.334], [0.0, 0.0, -0.334], [-1.573, 2.724, -0.334], [-11.009, -0.908, 0.334], [-7.864, -0.908, 0.334], [-9.436, 1.816, 0.334], [-4.718, -0.908, 0.334], [-6.291, 1.816, 0.334], [-1.573, 4.54, 0.334], [-3.145, 1.816, 0.334], [-11.009, -0.908, 2.3], [-7.864, -0.908, 2.3], [-9.436, 1.816, 2.3], [-4.718, -0.908, 2.3], [-6.291, 1.816, 2.3], [-1.573, 4.54, 2.3], [-3.145, 1.816, 2.3], [-9.436, 0.0, 2.872], [-6.291, 0.0, 2.872], [-7.864, 2.724, 2.872], [-3.145, 0.0, 2.872], [-4.718, 2.724, 2.872], [0.0, 0.0, 2.872], [-1.573, 2.724, 2.872], [-9.457, 0.02, 4.778], [-6.276, -0.009, 4.758], [-7.888, 2.724, 4.735], [-3.11, -0.009, 4.747], [-4.712, 2.696, 4.749], [-0.008, 0.02, 4.78], [-1.572, 2.727, 4.802], [-11.009, -0.904, 5.49], [-7.876, -0.913, 5.385], [-9.451, 1.845, 5.453], [-4.67, -0.929, 5.377], [-6.321, 1.83, 5.386], [-1.558, 4.549, 5.48], [-3.146, 1.783, 5.443], [-4.636, -0.968, 7.298], [-7.892, 2.793, 8.03], [-6.362, 1.828, 7.324], [-3.138, -0.07, 8.088], [-9.463, 1.887, 7.414], [-7.859, -0.893, 7.309], [-3.171, 1.738, 7.409], [-1.541, 4.551, 7.471], [0.007, 0.024, 8.113], [-10.998, -0.878, 7.518], [-6.248, -0.01, 7.732], [-4.763, 2.668, 7.876], [-9.359, 0.075, 7.95], [-1.634, 2.719, 7.991], [-5.887, -0.195, 9.486], [-5.065, 2.658, 9.722], [-8.999, 0.37, 9.76], [-2.011, 2.742, 9.814], [-5.494, -1.409, 10.143], [-2.986, -0.206, 10.08], [-0.01, 0.09, 10.18], [-8.088, 3.132, 9.924], [-4.68, 0.714, 10.782], [-9.883, -0.978, 10.788], [-7.35, -0.289, 10.809], [-1.692, 1.214, 10.802], [-0.983, 3.818, 11.013], [-9.228, 1.803, 10.979], [-3.638, 3.228, 11.0], [-6.617, 2.506, 11.122], [-5.519, -1.177, 11.883], [-2.857, -0.346, 11.684], [-0.008, 0.166, 11.829], [-8.315, -1.855, 12.012], [-6.026, 0.525, 12.418], [-3.241, 1.293, 12.389], [-0.436, 1.899, 12.387], [-8.752, -0.189, 12.494], [-10.502, 1.009, 13.149], [-5.014, 2.387, 13.176], [-7.779, 1.666, 13.183], [-2.225, 3.088, 13.13], [-4.232, -0.448, 13.416], [-7.003, -1.173, 13.479], [-1.51, 0.2, 13.382], [-9.778, -1.863, 13.495], [-6.023, 0.673, 14.201], [-3.256, 1.378, 14.166], [-0.531, 2.033, 14.181], [-8.789, -0.023, 14.236], [-6.476, 2.36, 14.813], [-3.711, 3.064, 14.786], [-0.961, 3.731, 14.793], [-9.23, 1.673, 14.824], [-5.486, -1.25, 15.57], [-2.738, -0.56, 15.548], [0.009, 0.11, 15.57], [-8.244, -1.943, 15.585], [-7.488, 0.653, 15.843], [-4.729, 1.346, 15.814], [-1.984, 2.019, 15.818], [-10.251, -0.026, 15.835], [-6.502, 2.481, 16.596], [-3.752, 3.174, 16.58], [-1.012, 3.852, 16.579], [-9.264, 1.798, 16.601], [-6.95, -1.267, 17.207], [-4.2, -0.577, 17.193], [-1.455, 0.101, 17.192], [-9.707, -1.952, 17.202], [-5.973, 0.567, 17.962], [-3.225, 1.254, 17.949], [-0.474, 1.928, 17.95], [-8.721, -0.125, 17.964], [-7.97, 2.471, 18.224], [-5.216, 3.156, 18.218], [-2.47, 3.842, 18.212], [-10.729, 1.792, 18.211], [-6.982, -1.15, 18.995], [-4.243, -0.451, 18.985], [-1.494, 0.222, 18.974], [-9.745, -1.835, 18.982], [-7.43, 0.538, 19.604], [-4.691, 1.24, 19.584], [-1.935, 1.917, 19.582], [-10.186, -0.15, 19.576]]}}, {"contact_face": "(021)", "contact_strains_percent": [6.4, -6.5], "area_angstrom2": 60.0, "formula": "Al28B40Ga28N63V49", "electron_barrier_eV": 0.74, "hole_barrier_eV": 3.45, "interface_energy_J_per_m2": 2.46, "rough_electron_barrier_at_the_opposite_face_eV": 1.07, "k_mesh": [6, 2, 1], "largest_force_eV_per_angstrom": 0.124, "relaxation_settled": true, "thickest_mixed_layer_angstrom": 1.1, "contact_atoms": 89, "contact_atoms_over_3.6_angstrom_from_the_semiconductors": 52, "structure_from_the_learned_potential": {"lattice_angstrom": [[0.0, 5.448, 0.0], [-11.009, -2.724, 0.0], [1.432, 1.664, 35.323]], "species": ["V", "V", "V", "V", "V", "V", "V", "V", "B", "B", "B", "B", "B", "B", "B", "B", "V", "V", "V", "V", "V", "V", "V", "V", "N", "N", "N", "N", "N", "N", "N", "Ga", "Ga", "Ga", "Ga", "Ga", "Ga", "Ga", "N", "N", "N", "N", "N", "N", "N", "Al", "Al", "Al", "Al", "Al", "Al", "Al", "N", "N", "N", "N", "N", "N", "N", "Ga", "Ga", "Ga", "Ga", "Ga", "Ga", "Ga", "N", "N", "N", "N", "N", "N", "N", "Al", "Al", "Al", "Al", "Al", "Al", "Al", "N", "N", "N", "N", "N", "N", "N", "Ga", "Ga", "Ga", "Ga", "Ga", "Ga", "Ga", "N", "N", "N", "N", "N", "N", "N", "Al", "Al", "Al", "Al", "Al", "Al", "Al", "N", "N", "N", "N", "N", "N", "N", "Ga", "Ga", "Ga", "Ga", "Ga", "Ga", "Ga", "Al", "N", "Al", "Al", "N", "N", "N", "N", "N", "N", "Al", "Al", "Al", "Al", "V", "N", "N", "N", "N", "N", "N", "N", "V", "V", "V", "V", "V", "V", "V", "V", "B", "B", "B", "B", "B", "B", "B", "B", "V", "V", "V", "V", "V", "V", "V", "V", "B", "B", "B", "B", "B", "B", "B", "B", "V", "V", "V", "V", "V", "V", "V", "V", "B", "B", "B", "B", "B", "B", "B", "B", "V", "V", "V", "V", "V", "V", "V", "V", "B", "B", "B", "B", "B", "B", "B", "B"], "cartesian_positions_angstrom": [[-7.227, 1.519, -14.949], [-4.478, 2.185, -14.947], [-9.977, 0.84, -14.916], [-1.722, 2.866, -14.91], [-5.226, -0.4, -14.677], [-7.988, -1.057, -14.661], [-10.752, -1.749, -14.618], [-2.474, 0.275, -14.623], [-6.214, 3.221, -13.943], [-3.468, 3.87, -13.917], [-8.972, 2.553, -13.897], [-0.708, 4.562, -13.85], [-5.777, 1.52, -13.335], [-3.016, 2.138, -13.319], [-0.242, 2.849, -13.308], [-8.442, 0.88, -13.311], [-3.966, 0.292, -12.561], [-9.442, -0.814, -12.48], [-6.627, -0.28, -12.468], [-1.186, 1.104, -12.384], [-10.235, 1.802, -12.318], [-4.754, 3.107, -12.327], [-2.031, 3.752, -12.314], [-7.54, 2.679, -12.31], [-3.073, -0.032, -10.705], [-10.997, -2.696, -10.623], [-9.489, 0.048, -10.607], [-1.573, 2.709, -10.598], [-6.299, 0.005, -10.508], [-4.692, 2.718, -10.45], [-7.85, 2.714, -10.416], [-3.104, 1.795, -9.889], [-11.0, -0.877, -9.863], [-7.888, -0.874, -9.859], [-4.7, -0.883, -9.859], [-1.518, 4.549, -9.822], [-6.261, 1.797, -9.817], [-9.415, 1.823, -9.783], [-3.133, 1.796, -7.941], [-0.006, 1.812, -7.925], [-4.704, -0.898, -7.928], [-1.572, 4.538, -7.917], [-7.878, -0.895, -7.915], [-9.452, 1.815, -7.883], [-6.285, 1.816, -7.888], [-4.706, 2.722, -7.326], [-7.858, 2.733, -7.307], [-6.291, 0.0, -7.31], [-1.577, 2.712, -7.315], [-3.147, 0.002, -7.304], [-9.444, -0.006, -7.293], [-0.006, 0.007, -7.292], [-9.441, 0.0, -5.429], [-6.291, -0.004, -5.438], [-7.865, 2.727, -5.436], [-3.145, 0.001, -5.437], [-4.712, 2.726, -5.449], [-0.006, 0.003, -5.43], [-1.575, 2.725, -5.444], [-11.013, -0.905, -4.744], [-7.864, -0.907, -4.748], [-9.436, 1.819, -4.747], [-4.719, -0.91, -4.752], [-6.288, 1.817, -4.757], [-1.576, 4.539, -4.747], [-3.146, 1.818, -4.751], [-11.009, -0.908, -2.798], [-7.864, -0.908, -2.798], [-9.436, 1.816, -2.798], [-4.718, -0.908, -2.798], [-6.291, 1.816, -2.798], [-1.573, 4.54, -2.798], [-3.145, 1.816, -2.798], [-9.436, 0.0, -2.226], [-6.291, 0.0, -2.226], [-7.864, 2.724, -2.226], [-3.145, 0.0, -2.226], [-4.718, 2.724, -2.226], [0.0, 0.0, -2.226], [-1.573, 2.724, -2.226], [-9.436, 0.0, -0.334], [-6.291, 0.0, -0.334], [-7.864, 2.724, -0.334], [-3.145, 0.0, -0.334], [-4.718, 2.724, -0.334], [0.0, 0.0, -0.334], [-1.573, 2.724, -0.334], [-11.009, -0.908, 0.334], [-7.864, -0.908, 0.334], [-9.436, 1.816, 0.334], [-4.718, -0.908, 0.334], [-6.291, 1.816, 0.334], [-1.573, 4.54, 0.334], [-3.145, 1.816, 0.334], [-11.009, -0.908, 2.3], [-7.864, -0.908, 2.3], [-9.436, 1.816, 2.3], [-4.718, -0.908, 2.3], [-6.291, 1.816, 2.3], [-1.573, 4.54, 2.3], [-3.145, 1.816, 2.3], [-9.436, 0.0, 2.872], [-6.291, 0.0, 2.872], [-7.864, 2.724, 2.872], [-3.145, 0.0, 2.872], [-4.718, 2.724, 2.872], [0.0, 0.0, 2.872], [-1.573, 2.724, 2.872], [-9.446, 0.024, 4.772], [-6.321, -0.01, 4.754], [-7.929, 2.736, 4.772], [-3.105, -0.018, 4.765], [-4.727, 2.685, 4.99], [0.0, 0.024, 4.803], [-1.51, 2.733, 4.758], [-10.964, -0.895, 5.492], [-7.915, -0.904, 5.417], [-9.48, 1.805, 5.499], [-4.718, -0.809, 5.325], [-6.47, 1.761, 5.39], [-1.522, 4.514, 5.45], [-2.978, 1.772, 5.365], [-4.731, 2.637, 7.021], [-1.545, 4.513, 7.399], [-1.511, 2.756, 8.15], [-9.405, 0.01, 8.17], [-7.886, -0.843, 7.34], [-10.981, -0.857, 7.487], [-4.704, -0.909, 7.31], [-9.461, 1.807, 7.48], [-3.086, 1.839, 7.414], [-6.353, 1.826, 7.476], [-3.078, 0.012, 7.894], [-0.016, 0.039, 8.04], [-6.33, -0.043, 7.948], [-8.0, 2.863, 8.079], [-4.571, 3.698, 9.307], [-3.33, -0.373, 9.692], [-6.172, -0.836, 9.683], [-0.557, 0.211, 9.796], [-8.8, -1.883, 9.67], [-1.324, 2.749, 10.192], [-4.148, 2.158, 10.429], [-9.449, 0.644, 10.254], [-2.216, 0.892, 10.77], [-10.475, -1.15, 10.759], [-7.738, -0.491, 10.826], [-4.948, 0.32, 10.861], [-0.182, 4.305, 11.021], [-8.5, 2.309, 11.052], [-2.95, 3.715, 11.137], [-5.802, 3.126, 11.209], [-6.736, 1.269, 11.871], [-1.216, 2.581, 11.821], [-4.007, 2.016, 11.953], [-9.445, 0.518, 11.858], [-3.507, 0.262, 12.481], [-0.766, 0.93, 12.451], [-6.284, -0.406, 12.489], [-9.025, -1.145, 12.467], [-10.003, 2.469, 13.162], [-1.728, 4.537, 13.184], [-7.266, 3.178, 13.225], [-4.506, 3.891, 13.237], [-2.487, 1.954, 13.467], [-5.265, 1.272, 13.502], [-10.759, -0.11, 13.444], [-8.016, 0.573, 13.479], [-3.469, 0.133, 14.244], [-6.247, -0.558, 14.257], [-9.001, -1.26, 14.233], [-0.72, 0.791, 14.219], [-3.022, 3.871, 14.845], [-5.792, 3.187, 14.855], [-8.55, 2.493, 14.842], [-0.275, 4.54, 14.832], [-4.01, 2.048, 15.615], [-6.773, 1.36, 15.623], [-9.522, 0.67, 15.611], [-1.255, 2.72, 15.606], [-2.009, 0.138, 15.859], [-4.768, -0.544, 15.868], [-7.534, -1.232, 15.869], [-10.28, -1.912, 15.86], [-2.989, 3.757, 16.624], [-5.754, 3.076, 16.63], [-8.512, 2.387, 16.629], [-0.242, 4.429, 16.623], [-2.54, 2.049, 17.238], [-5.301, 1.37, 17.237], [-8.062, 0.686, 17.246], [-10.804, 0.003, 17.245], [-3.522, 0.224, 17.998], [-6.288, -0.454, 18.005], [-9.037, -1.143, 18.016], [-0.766, 0.898, 18.008], [-1.527, 3.761, 18.251], [-4.282, 3.082, 18.244], [-7.042, 2.402, 18.253], [-9.792, 1.718, 18.26], [-2.501, 1.935, 19.021], [-5.265, 1.26, 19.013], [-8.027, 0.577, 19.033], [-10.769, -0.111, 19.039], [-2.056, 0.232, 19.629], [-4.819, -0.435, 19.616], [-7.578, -1.107, 19.643], [-10.319, -1.806, 19.66]]}, "structure_relaxed_in_r2scan": {"lattice_angstrom": [[0.0, 5.448, 0.0], [-11.009, -2.724, 0.0], [1.36, 1.676, 35.328]], "species": ["V", "V", "V", "V", "V", "V", "V", "V", "B", "B", "B", "B", "B", "B", "B", "B", "V", "V", "V", "V", "V", "V", "V", "V", "N", "N", "N", "N", "N", "N", "N", "Ga", "Ga", "Ga", "Ga", "Ga", "Ga", "Ga", "N", "N", "N", "N", "N", "N", "N", "Al", "Al", "Al", "Al", "Al", "Al", "Al", "N", "N", "N", "N", "N", "N", "N", "Ga", "Ga", "Ga", "Ga", "Ga", "Ga", "Ga", "N", "N", "N", "N", "N", "N", "N", "Al", "Al", "Al", "Al", "Al", "Al", "Al", "N", "N", "N", "N", "N", "N", "N", "Ga", "Ga", "Ga", "Ga", "Ga", "Ga", "Ga", "N", "N", "N", "N", "N", "N", "N", "Al", "Al", "Al", "Al", "Al", "Al", "Al", "N", "N", "N", "N", "N", "N", "N", "Ga", "Ga", "Ga", "Ga", "Ga", "Ga", "Ga", "Al", "N", "Al", "Al", "N", "N", "N", "N", "N", "N", "Al", "Al", "Al", "Al", "V", "N", "N", "N", "N", "N", "N", "N", "V", "V", "V", "V", "V", "V", "V", "V", "B", "B", "B", "B", "B", "B", "B", "B", "V", "V", "V", "V", "V", "V", "V", "V", "B", "B", "B", "B", "B", "B", "B", "B", "V", "V", "V", "V", "V", "V", "V", "V", "B", "B", "B", "B", "B", "B", "B", "B", "V", "V", "V", "V", "V", "V", "V", "V", "B", "B", "B", "B", "B", "B", "B", "B"], "cartesian_positions_angstrom": [[-7.195, 1.645, -14.965], [-4.449, 2.307, -14.97], [-9.949, 0.974, -14.939], [-1.688, 2.993, -14.933], [-5.189, -0.29, -14.67], [-7.948, -0.935, -14.666], [-10.71, -1.618, -14.637], [-2.448, 0.388, -14.619], [-6.175, 3.332, -13.93], [-3.434, 3.972, -13.939], [-8.932, 2.684, -13.925], [-0.685, 4.692, -13.871], [-5.749, 1.626, -13.351], [-2.986, 2.25, -13.354], [-0.194, 2.996, -13.332], [-8.427, 1.016, -13.332], [-3.941, 0.374, -12.631], [-9.386, -0.746, -12.559], [-6.633, -0.205, -12.478], [-1.136, 1.288, -12.434], [-10.221, 2.008, -12.361], [-4.699, 3.209, -12.356], [-2.002, 3.823, -12.338], [-7.529, 2.78, -12.305], [-3.09, -0.013, -10.656], [-11.009, -2.71, -10.563], [-9.468, 0.016, -10.549], [-1.558, 2.719, -10.589], [-6.295, 0.012, -10.477], [-4.684, 2.738, -10.448], [-7.84, 2.701, -10.387], [-3.104, 1.808, -9.906], [-10.99, -0.884, -9.865], [-7.881, -0.883, -9.887], [-4.697, -0.867, -9.877], [-1.54, 4.549, -9.823], [-6.244, 1.804, -9.83], [-9.414, 1.795, -9.795], [-3.132, 1.804, -7.912], [-0.007, 1.812, -7.89], [-4.705, -0.896, -7.894], [-1.573, 4.537, -7.888], [-7.872, -0.899, -7.881], [-9.447, 1.813, -7.861], [-6.281, 1.818, -7.864], [-4.705, 2.727, -7.336], [-7.855, 2.734, -7.322], [-6.291, -0.001, -7.322], [-1.576, 2.713, -7.319], [-3.149, 0.006, -7.314], [-9.437, -0.01, -7.305], [-0.002, 0.005, -7.304], [-9.44, -0.001, -5.414], [-6.288, -0.002, -5.421], [-7.863, 2.724, -5.422], [-3.142, 0.002, -5.421], [-4.711, 2.726, -5.431], [-0.002, 0.001, -5.416], [-1.574, 2.726, -5.425], [-11.011, -0.906, -4.757], [-7.861, -0.909, -4.762], [-9.434, 1.817, -4.76], [-4.717, -0.909, -4.764], [-6.286, 1.817, -4.769], [-1.574, 4.54, -4.758], [-3.146, 1.818, -4.761], [-11.009, -0.908, -2.798], [-7.864, -0.908, -2.798], [-9.436, 1.816, -2.798], [-4.718, -0.908, -2.798], [-6.291, 1.816, -2.798], [-1.573, 4.54, -2.798], [-3.145, 1.816, -2.798], [-9.436, 0.0, -2.226], [-6.291, 0.0, -2.226], [-7.864, 2.724, -2.226], [-3.145, 0.0, -2.226], [-4.718, 2.724, -2.226], [0.0, 0.0, -2.226], [-1.573, 2.724, -2.226], [-9.436, 0.0, -0.334], [-6.291, 0.0, -0.334], [-7.864, 2.724, -0.334], [-3.145, 0.0, -0.334], [-4.718, 2.724, -0.334], [0.0, 0.0, -0.334], [-1.573, 2.724, -0.334], [-11.009, -0.908, 0.334], [-7.864, -0.908, 0.334], [-9.436, 1.816, 0.334], [-4.718, -0.908, 0.334], [-6.291, 1.816, 0.334], [-1.573, 4.54, 0.334], [-3.145, 1.816, 0.334], [-11.009, -0.908, 2.3], [-7.864, -0.908, 2.3], [-9.436, 1.816, 2.3], [-4.718, -0.908, 2.3], [-6.291, 1.816, 2.3], [-1.573, 4.54, 2.3], [-3.145, 1.816, 2.3], [-9.436, 0.0, 2.872], [-6.291, 0.0, 2.872], [-7.864, 2.724, 2.872], [-3.145, 0.0, 2.872], [-4.718, 2.724, 2.872], [0.0, 0.0, 2.872], [-1.573, 2.724, 2.872], [-9.45, 0.022, 4.756], [-6.3, -0.015, 4.735], [-7.91, 2.719, 4.754], [-3.114, -0.019, 4.753], [-4.725, 2.69, 4.834], [0.012, 0.019, 4.793], [-1.53, 2.728, 4.746], [-10.979, -0.89, 5.505], [-7.902, -0.908, 5.398], [-9.46, 1.799, 5.529], [-4.713, -0.878, 5.355], [-6.396, 1.782, 5.399], [-1.529, 4.518, 5.455], [-3.051, 1.798, 5.379], [-4.745, 2.593, 7.449], [-1.539, 4.513, 7.401], [-1.501, 2.76, 8.15], [-9.379, -0.053, 8.219], [-7.886, -0.878, 7.293], [-10.977, -0.856, 7.47], [-4.698, -0.883, 7.302], [-9.477, 1.794, 7.506], [-3.047, 1.82, 7.351], [-6.413, 1.784, 7.392], [-3.06, 0.029, 7.881], [-0.024, 0.054, 8.062], [-6.358, -0.048, 7.901], [-8.012, 2.856, 8.081], [-4.6, 3.913, 9.387], [-3.316, -0.186, 9.705], [-6.235, -0.681, 9.697], [-0.59, 0.37, 9.807], [-8.842, -1.682, 9.62], [-1.366, 2.914, 10.195], [-4.163, 2.317, 10.469], [-9.48, 0.799, 10.283], [-2.236, 1.055, 10.782], [-10.495, -1.029, 10.788], [-7.782, -0.331, 10.847], [-4.997, 0.476, 10.881], [-0.214, 4.478, 11.048], [-8.557, 2.494, 11.06], [-2.987, 3.899, 11.17], [-5.838, 3.285, 11.25], [-6.78, 1.431, 11.89], [-1.247, 2.742, 11.836], [-4.016, 2.16, 11.978], [-9.49, 0.683, 11.881], [-3.542, 0.421, 12.489], [-0.799, 1.076, 12.457], [-6.33, -0.247, 12.491], [-9.061, -1.004, 12.47], [-10.038, 2.61, 13.159], [-1.773, 4.684, 13.179], [-7.301, 3.32, 13.221], [-4.548, 4.041, 13.228], [-2.512, 2.096, 13.492], [-5.302, 1.414, 13.506], [-10.788, 0.023, 13.459], [-8.055, 0.717, 13.487], [-3.502, 0.279, 14.256], [-6.286, -0.414, 14.267], [-9.033, -1.12, 14.241], [-0.753, 0.926, 14.23], [-3.058, 4.017, 14.848], [-5.829, 3.331, 14.856], [-8.584, 2.636, 14.846], [-0.311, 4.681, 14.839], [-4.047, 2.19, 15.609], [-6.807, 1.499, 15.617], [-9.556, 0.805, 15.609], [-1.292, 2.858, 15.604], [-2.04, 0.271, 15.872], [-4.804, -0.405, 15.875], [-7.569, -1.094, 15.877], [-10.312, -1.781, 15.868], [-3.025, 3.891, 16.631], [-5.787, 3.211, 16.637], [-8.545, 2.521, 16.634], [-0.275, 4.561, 16.631], [-2.578, 2.188, 17.238], [-5.337, 1.511, 17.237], [-8.097, 0.828, 17.243], [-10.842, 0.142, 17.246], [-3.562, 0.36, 17.992], [-6.322, -0.315, 17.997], [-9.076, -1.002, 18.009], [-0.809, 1.037, 18.001], [-1.561, 3.897, 18.26], [-4.318, 3.219, 18.254], [-7.077, 2.537, 18.26], [-9.825, 1.853, 18.265], [-2.538, 2.062, 19.024], [-5.299, 1.392, 19.017], [-8.057, 0.712, 19.03], [-10.809, 0.023, 19.04], [-2.095, 0.366, 19.62], [-4.857, -0.298, 19.619], [-7.613, -0.963, 19.63], [-10.362, -1.665, 19.652]]}}], "notes_on_the_results": {"notes": ["in cell 4 one or more of the contact's atoms have at least four N neighbours, as in their nitride, which the mixed layer's thickness can miss; the barrier is that of this reacted interface", "in cells 1, 2, 3 and 4 the two interfaces together hold much more N than the semiconductor's formula gives, as the search could add and remove atoms; a real contact with less N to draw on could have another barrier", "the search could add or remove atoms at the chemical potentials given, as if from a reservoir, and the interface energy includes what that gained; had the two crystals been their only source, with pure elements left over or the alloy's proportions shifted, the same cells would give 3.67 J/m², or less if those elements reacted in turn"]}, "run_times": ["structure search with the learned potential PET-MAD, 8 runs (116 to 253 atoms): 464 to 2,063 s each on 16 vCPUs (AMD EPYC, Intel Xeon).", "r²SCAN relaxation in our DFT code, 4 runs (208 to 253 atoms): 406 to 1,186 s each on 16 vCPUs (AMD EPYC).", "r²SCAN single point in our DFT code (253 atoms): 2,659 s on 16 vCPUs (AMD EPYC).", "r²SCAN single point in our DFT code, 3 runs (208 to 217 atoms): 184 to 254 s each on 16 vCPUs (AMD EPYC, Intel Xeon)."]}